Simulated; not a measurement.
{"material": "amorphous Al₇₄Na₂₁Si₅ oxide", "family": "silicate glasses and oxynitrides", "design": {"base": "Al", "second": "Si", "second_percent": 5, "third": "Na", "third_percent": 21, "fourth": null, "fourth_percent": 0, "nitrogen": 0}, "nominal_atomic_percent": {"Al": 31.97, "Na": 9.07, "O": 56.8, "Si": 2.16}, "method": "One cell of this glass, which learned potentials quenched from the melt and DFT then relaxed. One cell's values scatter about the glass's. Springs kept the hot anions from pairing. So fast a quench leaves more disorder than a real glass has, and the composition may really crystallise or unmix. VASP then calculated the cells in r²SCAN+rVV10 at one k-point, without spin. A cell counts as relaxed if no force is over 0.15 eV/Å. A learned potential proposes how the ions follow a strain or a field, and directions in which it slides are pinned. That can leave one cell's modulus a fifth too high. The moduli are Voigt's averages, an upper bound. Neighbours are counted within 1.32 times the cation's usual distance to its three nearest anions, and their means are over the cations. The mean bond length averages each kind of bond's median. The formation energy is from the elements' crystals and molecules, whose runs had their own cutoff and k-meshes, with no correction. The electrons' responses are plain r²SCAN's. The spectrum is of independent electrons on a finer mesh, with the empty bands raised by HSE06's shift. Tauc's line is fitted where α is 30,000 to 200,000 per cm, and no gap is given where it ends well below the cells' lowest transitions. The index is at 633 nm, from ε∞ in a finite field, with that spectrum's dispersion.", "check_against_measurements": {"summary": "Against measurements on dense films and bulk glasses of oxides and oxynitrides, this method's mean error, and its root-mean-square error in a change, were: density 1% low and 5% (45 cases); Young's modulus 18% low and 21% (29 cases); index 1% high and 3% (34 cases); dielectric constant κ 3% low and 37% (76 cases); Tauc gap 13% low and 23% (31 cases, and 1 with no value). Over amorphous materials of all sorts, they were 1% high and 2% for 50 bond lengths, and 1% high and 13% for 53 coordination numbers. No formation energy or thermal conductivity was compared.", "properties": {"density": {"bar": "met", "least_change_taken_as_resolved": "12%"}, "Young's modulus": {"bar": "missed, with an error in a change of 21% (23% among films), against a bar of 11% and 64% for predicting no change", "least_change_taken_as_resolved": "26%"}, "refractive index": {"bar": "missed, with an error in a change of 4.1% among films, against a bar of 3.5% and 19% for predicting no change", "least_change_taken_as_resolved": "7%"}, "dielectric constant κ": {"bar": "missed, with an error in a change of 37% (45% among films), against a bar of 15% and 90% for predicting no change", "least_change_taken_as_resolved": "57%"}, "Tauc gap": {"bar": "missed, with an error in a change of 23%, against a bar of 9% and 39% for predicting no change", "least_change_taken_as_resolved": "26%"}, "mean bond length": {"bar": "missed, with an error in a change of 2.7% among films, against a bar of 2% and 22% for predicting no change", "least_change_taken_as_resolved": "4%"}, "mean coordination number": {"bar": "missed, with an error in a change of 13% (15% among films), against a bar of 10% and 69% for predicting no change", "least_change_taken_as_resolved": "17%"}}}, "atoms_in_the_cell": {"Al": 31, "Na": 9, "O": 55, "Si": 2}, "density_g_per_cm3": 2.778, "youngs_modulus_gpa": 109.016, "mean_coordination": 4.5, "mean_bond_length_angstrom": 1.946, "formation_energy_ev_per_atom": -3.051, "static_dielectric_constant": 7.277, "refractive_index": 1.596, "tauc_gap_ev": 5.383, "bulk_modulus_gpa": 80.277, "shear_modulus_gpa": 42.796, "electronic_dielectric_constant": 2.508, "hse06_gap_between_levels_at_gamma_ev": 5.017, "failures": [], "structure_from_the_learned_potential": {"cubic_cell_side_angstrom": 10.59, "positions_angstrom": {"Al": [[7.442, 4.23, 8.852], [2.062, 5.248, 10.418], [2.704, 7.466, 3.653], [1.575, 1.05, 9.201], [7.749, 7.358, 1.602], [9.3, 2.025, 1.122], [3.136, 3.544, 2.541], [9.07, 0.531, 5.127], [8.75, 9.62, 2.838], [0.916, 8.792, 8.683], [7.51, 7.007, 9.206], [5.27, 4.708, 7.518], [0.359, 7.335, 1.2], [0.495, 3.975, 1.929], [4.432, 1.127, 1.19], [9.001, 9.364, 7.645], [1.178, 7.512, 6.33], [3.596, 7.135, 8.568], [4.641, 2.406, 8.976], [2.136, 3.394, 8.094], [0.91, 1.958, 6.073], [6.874, 2.783, 0.543], [5.657, 8.467, 3.76], [1.732, 4.841, 5.068], [3.958, 10.118, 9.079], [1.454, 1.063, 1.891], [4.626, 6.178, 5.531], [10.313, 9.995, 0.182], [10.06, 4.782, 9.688], [5.833, 3.715, 4.292], [1.134, 9.939, 4.272]], "Na": [[3.135, 8.492, 0.999], [8.857, 3.835, 5.953], [9.235, 6.321, 7.213], [5.894, 8.74, 6.851], [10.122, 6.814, 3.835], [5.34, 5.626, 0.926], [9.172, 1.719, 8.413], [6.303, 1.267, 6.754], [6.697, 10.071, 0.045]], "O": [[4.182, 8.023, 2.939], [3.868, 3.882, 8.186], [9.427, 7.964, 1.897], [4.875, 0.778, 8.312], [6.924, 7.666, 0.124], [5.27, 4.546, 5.723], [9.902, 9.731, 4.265], [2.165, 10.071, 8.702], [6.947, 4.368, 10.485], [3.046, 6.07, 4.754], [7.759, 8.27, 8.029], [5.819, 0.804, 2.213], [1.606, 0.615, 5.304], [2.841, 2.176, 9.396], [7.199, 8.601, 2.792], [0.149, 2.168, 2.294], [0.515, 6.0, 5.706], [1.826, 3.53, 6.254], [6.692, 5.714, 8.187], [10.063, 3.513, 0.381], [8.38, 0.048, 6.655], [9.076, 3.985, 8.301], [9.206, 10.574, 1.403], [6.221, 3.178, 8.083], [7.466, 5.767, 2.171], [1.495, 7.173, 2.479], [8.037, 1.667, 10.444], [0.849, 1.933, 7.879], [4.296, 6.257, 7.245], [1.215, 4.608, 8.986], [5.201, 2.339, 0.139], [10.466, 8.459, 7.128], [3.348, 6.368, 10.132], [9.943, 9.992, 9.037], [1.809, 8.407, 4.93], [7.924, 3.016, 2.029], [9.785, 4.769, 2.904], [9.076, 6.271, 9.491], [5.611, 10.041, 4.545], [1.963, 7.506, 7.93], [2.263, 4.102, 1.12], [0.48, 5.777, 0.477], [4.063, 10.344, 0.23], [4.544, 8.559, 8.684], [7.899, 0.464, 3.764], [1.717, 4.028, 3.516], [7.508, 4.278, 4.249], [3.07, 1.791, 2.111], [5.955, 2.016, 4.647], [0.729, 8.522, 10.517], [9.865, 2.018, 5.473], [4.744, 4.029, 2.953], [5.771, 7.333, 5.053], [1.489, 10.078, 2.579], [0.84, 0.781, 0.188]], "Si": [[8.203, 4.473, 2.8], [6.248, 0.708, 3.765]]}}, "structure_relaxed_by_dft": {"cubic_cell_side_angstrom": 10.577, "positions_angstrom": {"Al": [[7.437, 4.219, 8.833], [2.072, 5.233, 10.399], [2.69, 7.448, 3.647], [1.55, 1.045, 9.194], [7.73, 7.354, 1.597], [9.288, 2.01, 1.119], [3.145, 3.539, 2.535], [9.053, 0.534, 5.119], [8.728, 9.62, 2.832], [0.91, 8.775, 8.668], [7.484, 6.998, 9.21], [5.266, 4.704, 7.513], [0.35, 7.308, 1.19], [0.499, 3.977, 1.906], [4.42, 1.124, 1.187], [8.987, 9.353, 7.641], [1.165, 7.477, 6.326], [3.597, 7.129, 8.557], [4.637, 2.403, 8.962], [2.131, 3.384, 8.085], [0.912, 1.943, 6.082], [6.862, 2.775, 0.539], [5.65, 8.453, 3.755], [1.739, 4.824, 5.057], [3.941, 10.113, 9.051], [1.449, 1.057, 1.899], [4.628, 6.174, 5.526], [10.295, 9.973, 0.186], [10.049, 4.776, 9.682], [5.837, 3.712, 4.296], [1.131, 9.915, 4.282]], "Na": [[3.129, 8.473, 0.999], [9.08, 3.97, 5.836], [9.228, 6.313, 7.258], [5.892, 8.775, 6.835], [10.077, 6.841, 3.837], [5.336, 5.635, 0.932], [9.136, 1.738, 8.361], [6.292, 1.283, 6.733], [6.621, 10.037, 10.556]], "O": [[4.172, 8.0, 2.941], [3.861, 3.886, 8.189], [9.408, 7.963, 1.874], [4.884, 0.776, 8.298], [6.874, 7.65, 0.134], [5.265, 4.543, 5.72], [9.887, 9.717, 4.257], [2.153, 10.059, 8.682], [6.944, 4.361, 10.47], [3.038, 6.063, 4.759], [7.745, 8.261, 8.037], [5.805, 0.792, 2.205], [1.608, 0.582, 5.342], [2.834, 2.157, 9.361], [7.191, 8.594, 2.792], [0.152, 2.17, 2.29], [0.496, 5.962, 5.697], [1.829, 3.516, 6.246], [6.685, 5.711, 8.186], [10.049, 3.493, 0.37], [8.357, 0.04, 6.642], [9.075, 4.013, 8.278], [9.21, 0.004, 1.414], [6.205, 3.174, 8.08], [7.453, 5.767, 2.181], [1.478, 7.154, 2.48], [8.025, 1.661, 10.42], [0.826, 1.937, 7.879], [4.296, 6.25, 7.238], [1.211, 4.611, 8.968], [5.184, 2.341, 0.14], [10.439, 8.428, 7.12], [3.351, 6.367, 10.125], [9.943, 9.984, 9.021], [1.788, 8.373, 4.926], [7.911, 3.01, 2.023], [9.781, 4.768, 2.899], [9.063, 6.279, 9.526], [5.594, 10.021, 4.544], [1.96, 7.49, 7.918], [2.276, 4.085, 1.109], [0.488, 5.736, 0.496], [4.047, 10.334, 0.218], [4.538, 8.557, 8.665], [7.881, 0.464, 3.765], [1.725, 4.019, 3.505], [7.518, 4.262, 4.256], [3.063, 1.786, 2.112], [5.932, 2.014, 4.639], [0.724, 8.497, 10.499], [9.856, 2.014, 5.475], [4.753, 4.028, 2.946], [5.78, 7.326, 5.053], [1.501, 10.063, 2.595], [0.849, 0.764, 0.202]], "Si": [[8.194, 4.466, 2.797], [6.23, 0.705, 3.761]]}}, "run_times": ["melt and quench on the learned potential PET-MAD-S 1.6 (with VASP's single points, to correct its pressure), 6 runs (97 to 102 atoms): 4,589 to 6,753 s each on 4 vCPUs (AMD EPYC).", "r²SCAN+rVV10 relaxation in VASP, 6 runs (97 to 102 atoms): 401 to 822 s each on 16 vCPUs (AMD EPYC, Intel Xeon).", "r²SCAN response to a field in VASP, 4 runs (97 to 102 atoms): 652 to 1,059 s each on 16 vCPUs (AMD EPYC, Intel Xeon).", "r²SCAN+rVV10 force constants in VASP, 4 runs (97 to 102 atoms): 741 to 911 s each on 16 vCPUs (Intel Xeon).", "r²SCAN+rVV10 elastic constants in VASP, 6 runs (97 to 102 atoms): 1,279 to 2,469 s each on 16 vCPUs (AMD EPYC, Intel Xeon).", "HSE06 levels in VASP, 4 runs (97 to 102 atoms): 69 to 149 s each on 16 vCPUs (AMD EPYC, Intel Xeon).", "r²SCAN optical spectrum in VASP, 4 runs (97 to 102 atoms): 372 to 538 s each on 16 vCPUs (AMD EPYC, Intel Xeon)."]}